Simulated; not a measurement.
{"property": "capture of carriers at a defect's level", "host": "Hf₀.₅Zr₀.₅O₂ in hafnia's polar orthorhombic form, with Hf and Zr in alternate (001) planes", "formula": "HfZrO4", "space_group": "Pc", "defect": "Al on a site of Hf next to an interstitial H", "symbol": "Al_Hf–H_i", "level": "(0/-1)", "series": ["Capture at the levels of Al_Hf–H_i in Hf₀.₅Zr₀.₅O₂ in hafnia's polar orthorhombic form, with Hf and Zr in alternate (001) planes", "Capture at the (0/-1) level of Al_Hf in Hf₀.₅Zr₀.₅O₂ in hafnia's polar orthorhombic form, with Hf and Zr in alternate (001) planes, alone and with a neighbouring defect", "Capture at the (0/-1) level of H_i in Hf₀.₅Zr₀.₅O₂ in hafnia's polar orthorhombic form, with Hf and Zr in alternate (001) planes, alone and with a neighbouring defect"], "method": "Every value is calculated by DFT, and not measured, in our plane-wave PAW DFT code. Each is under its method's name: the screened hybrid HSE06; DD-r²SCAN, which is r²SCAN with a share of 1/ε∞ = 0.205 of unscreened exact exchange; the middle-range hybrid HISS; or plain r²SCAN, whose gap is too narrow. The cell has 144 sites, on r²SCAN's lattice, with one mean-value k-point and smooth cutoffs centred on 510 eV (HSE06 and HISS) and 540 eV (DD-r²SCAN and r²SCAN). Each charge's start came from a search of many sites, shapes and spins in r²SCAN and HSE06, on an earlier build. HSE06 relaxed those starts. To find two states that a downhill path joins, one charge's structure is then given the other charge and relaxed. Each method relaxed both states at those spins, and followed each along the line through the minima, with closed shells kept unpolarised. Lower electronic states were searched for at both minima's structures, and not at the other points. The points take a looser SCF tolerance than the default, which moved a test's energy by under 0.2 meV. Where the carrier leaves its orbital on the defect, the difference of the two curves is extended as a straight line. Levels have Kumagai and Oba's correction (Phys. Rev. B 89, 195205), and count from that method's own band edges. The ions beyond the cell are added, as a second vibration that a point charge displaces, to the relaxation energies, Huang–Rhys factors, light, barriers and cross-sections. Cross-sections follow Alkauskas, Yan and Van de Walle (Phys. Rev. B 90, 075202), on each method's anharmonic curves. All take HSE06's electron–phonon coupling with the bands within 26 meV of the edge, uncorrected for the cell's charge, and a point charge's Sommerfeld factor at HSE06's harmonic mean mass. That analysis is by our own code. There is no spin–orbit coupling, dispersion term, vibrational entropy or narrowing of the gap by vibrations.", "lab_check": {"result": "This kind missed most of the marks that were set before it was compared with measurements. Only its levels passed. The figures are HSE06's, mostly for Si, Ge and GaN, and no gate oxide or silicon nitride was checked.", "levels": "Passed in HSE06 and DD-r²SCAN, and missed in the other two. 55 of 57 were found, and missed by 0.13 eV on average (10% of the gap), and by up to 0.67. DD-r²SCAN's missed by 0.13, HISS's by 0.18 and r²SCAN's by 0.28. Differences within a host missed by 0.14 eV, which is 90% of their mean size, though those over 0.2 eV had the right sign in 93% of pairs. The only three in oxides (Ga₂O₃ and ZnO) were all about 0.4 eV too shallow (34 to 71% of their depth). HSE06's gaps of GaN and AlN are 8% too narrow, and the other hybrids' 5 to 16% too wide. Oxides' gaps may be further off.", "relaxation_energies": "Missed. 20 were too large by 0.17 eV on average (53% of the measured mean), as an offset and not a factor, and the other hybrids' were larger still. In GaN about 0.07 eV of that comes from how the measured ones are defined. Changes within a host were good to 28%, and those over 0.1 eV had the right sign in 96% of pairs. Ten phonon energies were 37% too low, largely as they leave out the ions beyond the cell.", "light": "Missed. All 16 energies were too low, by 0.45 eV on average (17%; DD-r²SCAN's missed by 12% and HISS's by 11%) and by up to 1.3 in ZnO, though changes over 0.2 eV within a host all had the right sign. Ten widths in GaN were within 11% on average, but their order was unreliable.", "cross_sections": "Missed badly. 30 of 44 got a value. The 16 that release under three times their relaxation energy were off by a median factor of 10, and by up to 10⁵. The other 14 were off by a median factor of about 6,000, and by up to 10¹⁰ or more, nearly all too low, as were all 7 at attractive centres.", "barriers": "Missed. The cross-sections' own had a value for only 11, which missed by 0.02 eV on average, or as much as their size. Of the 16 classical barriers on the curves, 8 were under 0.1 eV, and the rest were 0.12 to 2.3 eV. So a high barrier or a small cross-section here doesn't show that the real capture is slow."}, "known_error": "A random sample, of 69 levels of 25 defects, was repeated in HSE06 in a cell about twice as large, at one k-point. In gaps over 2 eV the levels moved by 0.3% of the gap on average, the relaxation energies by 1.5% of their mean and the barriers by 5% of theirs. In narrower gaps those were 1.3%, 7% and 27%, the last mostly in a few cases. Cross-sections typically moved under twofold, but at worst by over 10⁵ (in Ge). By the later, fuller set of those repeats, about one in nine distances between the minima, and one in seven Huang–Rhys factors, moved by 10% or more. Searching 26 crossings in all coordinates changed their barriers by about 20% of their mean, and lowered 5 by over 0.1 eV. In a small cell, VASP's HSE06 repeated 172 sums of the two relaxation energies to 0.3% of their mean in the wider gaps, and to 0.5% in the narrower. In one more it ended in another electronic state, and was 55% higher. A barrier that rests on an extended curve is rough. Searching 61 defects again, with three times the random moves, found a lower state at 7 of their 183 stable charges (4%).", "definitions": "Q is the mass-weighted distance along the straight line from the higher charge's minimum (x = 0) to the lower's (x = 1). A charge's relaxation energy is its energy at the other's structure above its own minimum. Its phonon energy is from the cell's curvature along Q about that minimum, and its Huang–Rhys factor counts the phonons in its relaxation. A barrier on the curves is the least classical energy at which the two states meet, with the carrier at its band's edge. Tunnelling or a crossing off the line can make a real activation energy far lower, and a repulsive centre's field adds to it. Marcus's is (released − λ)²/4λ, for the mean relaxation energy λ, where the two are within twofold. A capture is inverted if it releases more than the final charge's relaxation energy. Light's energies are vertical ones, between the level and that band's edge. They're given where they lie in the gap and both charges keep the carrier on the defect, and don't show that it glows. A width is at half height, for a Gaussian. It takes one vibration along the line for all those in the cell, and so is narrower than they would give wherever soft and stiff ones both take part. A cross-section is for direct capture by many phonons alone, into one final structure, and is the coefficient over √(3kT/m), with the density-of-states mass. It leaves out capture through excited or hydrogen-like states, other vibrations, Auger capture and light, so a real one can be far larger. The carrier is taken to be in its band, though many oxides trap holes by themselves. A host's atom between the sites, with an empty site beside it, has sometimes just swung aside by about 1 Å, with its bonds whole. A small v is a vacancy.", "notes_with_values_in_HSE06_unless_they_name_another_method": ["In this host HSE06 traps a hole with no defect, about 0.35 eV from its band's edge. So a defect binds one only by as much as its level is deeper than that.", "Some of these results are doubtful; see the notes after them."], "band_gap_eV": {"HSE06": 5.62, "DD-r²SCAN": 6.33, "HISS": 6.49, "r²SCAN": 4.47}, "level_above_valence_band_eV": {"HSE06": 5.44, "DD-r²SCAN": 5.83, "HISS": 6.1}, "distance_between_the_minima_u½Å": {"HSE06": 1.86, "DD-r²SCAN": 1.77, "HISS": 1.64}, "longest_move_of_an_atom_Å": {"HSE06": 0.18, "DD-r²SCAN": 0.18, "HISS": 0.15}, "part_of_each_relaxation_energy_from_ions_beyond_the_cell_eV": 0.29, "states": [{"charge": 0, "net_spin_μB": 0, "structure_in_HSE06": "One Al lies 0.42 Å from a 7-fold site of Hf, with 6 O at 1.88 to 2.03 Å and 1 H at 2.20 Å. One H lies between the sites, with 1 O at 0.97 Å. Those two atoms are 2.20 Å apart.", "relaxation_energy_eV": {"HSE06": 0.97, "DD-r²SCAN": 1.0, "HISS": 1.04}, "phonon_energy_meV": {"HSE06": 41, "DD-r²SCAN": 44, "HISS": 50}, "Huang_Rhys_factor": {"HSE06": 20.0, "DD-r²SCAN": 20.0, "HISS": 19.0}}, {"charge": -1, "net_spin_μB": 1, "structure_in_HSE06": "One Al lies 0.42 Å from a 7-fold site of Hf, with 6 O at 1.88 to 2.04 Å and 1 H at 2.19 Å. One H lies between the sites, with 1 O at 0.97 Å. Those two atoms are 2.19 Å apart.", "relaxation_is_a_rough_one_from_an_extended_curve_in": "HSE06, DD-r²SCAN and HISS", "relaxation_energy_eV": {"HSE06": 0.76, "DD-r²SCAN": 0.85, "HISS": 0.89}, "phonon_energy_meV": {"HSE06": 36, "DD-r²SCAN": 40, "HISS": 47}, "Huang_Rhys_factor": {"HSE06": 16.0, "DD-r²SCAN": 17.0, "HISS": 16.0}}], "electron_capture": {"reaction": "Al_Hf–H_i(0) + e⁻ → Al_Hf–H_i(-1)", "centre": "neutral", "energy_released_eV": {"HSE06": 0.17, "DD-r²SCAN": 0.5, "HISS": 0.39}, "barrier_rests_on_an_extended_curve_in": "HSE06 and DD-r²SCAN", "barrier_on_the_curves_eV": {"DD-r²SCAN": 0.04, "HISS": 0.08}, "Marcus's_barrier_eV": {"HSE06": 0.14, "DD-r²SCAN": 0.05, "HISS": 0.08}, "absorbed_light_that_frees_the_carrier_eV": {"HSE06": 1.14, "DD-r²SCAN": 1.5, "HISS": 1.44}, "direct_multiphonon_cross_section_at_300_K_cm²": {"HSE06": 5.2e-16, "DD-r²SCAN": 9.9e-15, "HISS": 2.1e-15}, "its_range_among_the_hybrids_in_decades": 1.3, "in_HSE06": {"coupling_eV_per_u½Å": 0.068, "coupling_taken_at": "Al_Hf–H_i(-1)", "Sommerfeld_factor_at_300_K": 1.0, "coefficient_at_300_K_cm³_per_s": 4.5e-09, "cross_section_cm²": {"150 K": 1.7e-16, "450 K": 1e-15}, "its_activation_energy_near_300_K_eV": 0.05}}, "hole_capture": {"reaction": "Al_Hf–H_i(-1) + h⁺ → Al_Hf–H_i(0)", "centre": "attractive", "energy_released_eV": {"HSE06": 5.44, "DD-r²SCAN": 5.83, "HISS": 6.1}, "barrier_on_the_curves_eV": {"HSE06": "over 2.5", "DD-r²SCAN": "over 2.5", "HISS": "over 2.5"}, "Marcus's_barrier_eV": {"HSE06": "over 2.5", "DD-r²SCAN": "over 2.5", "HISS": "over 2.5"}, "emitted_light_eV": {"HSE06": 4.48, "DD-r²SCAN": 4.83, "HISS": 5.06}, "its_width_at_0_K_eV": {"HSE06": 0.55, "DD-r²SCAN": 0.56, "HISS": 0.58}, "doubts_on_the_cross_section": "In HSE06 the capture releases over three times its relaxation energy, where one vibration gives far too little, and other routes usually take over. The coupling along the line is very weak, as it is where symmetry forbids it, so other vibrations, or a band just past the edge, may carry the capture. An attractive centre often captures much faster through its hydrogen-like states.", "direct_multiphonon_cross_section_at_300_K_cm²": {"HSE06": "under 1e-24", "DD-r²SCAN": "under 1e-24", "HISS": "under 1e-24"}, "in_HSE06": {"coupling_eV_per_u½Å": 0.003, "coupling_taken_at": "Al_Hf–H_i(-1)", "Sommerfeld_factor_at_300_K": 9.0}}, "agreement_between_methods": {"the_level_lies": {"in the gap's upper half": "HSE06, DD-r²SCAN and HISS"}, "the_lower_barrier_on_the_curves_is": {"the electron's": "HSE06, DD-r²SCAN and HISS"}, "the_electron's_capture_is": {"not inverted": "HSE06, DD-r²SCAN and HISS"}, "the_hole's_capture_is": {"inverted": "HSE06, DD-r²SCAN and HISS"}, "range_of_λ_among_the_hybrids_as_percent_of_its_mean": 11}, "atoms_in_HSE06": {"orbital_that_takes_the_carrier": "By Löwdin's projections at x = 0.5 and one k-point, which can make like atoms differ, it has 48% on Zr2 (mostly d) and 6% on Hf2 (mostly d), and 18% on the half of the atoms that is furthest from the defect.", "bonds_and_near_distances_that_change_most_Å_from_0_to_-1": ["O11–Zr3 2.295 → 2.143", "O11–Zr2 2.105 → 2.209", "Zr2–O10 2.105 → 2.189", "Hf2–O14 2.263 → 2.336", "Hf2–O9 2.141 → 2.078", "Zr2–O12 2.229 → 2.289"], "columns": "atom | place at x = 0, in Å from the defect's middle | move to x = 1, in Å | moments at x = 0 and 1, in μB | Bader charges likewise", "nearest_atoms": ["Al1 | 0.90 0.31 0.55 | 0.00 -0.01 0.00 | 0.00 0.00 | 2.59 2.58", "H1 | -0.90 -0.31 -0.55 | -0.04 0.03 0.05 | 0.00 0.00 | 0.59 0.59", "O1 | -0.26 -1.01 -0.34 | -0.03 0.03 0.01 | 0.00 0.01 | -1.42 -1.43", "O2 | -1.21 1.43 -1.12 | -0.01 0.02 0.00 | 0.00 0.00 | -1.34 -1.34", "O3 | 1.13 -0.70 2.12 | 0.00 0.00 0.00 | 0.00 0.00 | -1.46 -1.46", "O4 | 1.89 1.60 1.58 | -0.01 -0.01 0.00 | 0.00 0.00 | -1.46 -1.46", "O5 | 2.32 -0.67 -0.33 | -0.01 -0.01 0.00 | 0.00 0.00 | -1.45 -1.46", "O6 | 1.50 1.59 -0.88 | 0.00 0.01 0.00 | 0.00 0.00 | -1.46 -1.46", "O7 | -0.67 1.27 1.42 | -0.01 0.00 0.00 | 0.00 0.00 | -1.45 -1.45", "O8 | -2.93 -0.70 -0.46 | 0.00 0.00 0.01 | 0.00 0.00 | -1.39 -1.39", "Zr1 | -2.46 0.35 -2.32 | -0.01 0.01 0.00 | 0.00 0.02 | 2.72 2.70", "Hf1 | -2.13 -2.38 0.36 | 0.01 0.00 0.00 | 0.00 0.00 | 2.77 2.76", "O9 | -1.52 -1.35 -2.96 | -0.04 0.01 -0.01 | 0.00 0.02 | -1.37 -1.39", "Zr2 | 0.26 -2.36 -2.29 | -0.03 0.01 -0.02 | 0.00 0.53 | 2.74 2.36", "O10 | 1.58 -3.33 -0.97 | 0.05 -0.03 0.00 | 0.00 0.02 | -1.39 -1.40", "O11 | -0.79 -3.73 -3.51 | -0.10 -0.15 0.04 | 0.00 0.04 | -1.38 -1.42", "Hf2 | -2.06 -2.37 -4.77 | 0.05 0.01 0.04 | 0.00 0.09 | 2.78 2.73", "Zr3 | -2.38 -4.73 -2.21 | -0.01 0.00 -0.01 | 0.00 0.03 | 2.74 2.73", "O12 | 1.82 -3.36 -3.53 | 0.03 -0.05 -0.02 | 0.00 0.02 | -1.38 -1.40", "O13 | -0.32 -1.36 -5.51 | -0.04 0.08 -0.11 | 0.00 0.03 | -1.38 -1.39", "O14 | -3.65 -3.37 -6.03 | 0.00 -0.01 -0.01 | 0.00 0.00 | -1.39 -1.39", "O15 | -1.53 -6.41 -2.98 | -0.03 -0.06 0.04 | 0.00 0.00 | -1.37 -1.37"]}, "curves_in_HSE06": {"columns": "x | Q in u½Å | the cell's energy in eV above its own minimum, of Al_Hf–H_i(0) | of Al_Hf–H_i(-1). Brackets mark a point that the curve leaves out, as one charge's electrons are changing their state there or before it, and a dash one that wasn't obtained.", "points": ["-1.91 | -3.55 | 2.607 | (2.724)", "-1.41 | -2.62 | 1.405 | (1.552)", "-0.93 | -1.73 | 0.604 | (0.775)", "-0.45 | -0.84 | 0.142 | (0.331)", "0.00 | 0.00 | 0.000 | (0.192)", "0.25 | 0.46 | 0.043 | (0.188)", "0.50 | 0.93 | 0.171 | 0.113", "0.75 | 1.39 | 0.384 | 0.032", "1.00 | 1.86 | 0.681 | 0.000", "1.54 | 2.85 | 1.604 | 0.170", "1.99 | 3.70 | 2.710 | 0.615", "2.48 | 4.60 | 4.197 | 1.410", "2.98 | 5.52 | 6.088 | 2.611"]}, "host_crystal": {"primitive_cell_Å": ["0.0000 5.0511 0.0000", "-0.0077 0.0000 5.0781", "5.2654 0.0000 -0.0080"], "supercell_matrix": [[-2, 1, -1], [1, -2, -1], [-1, -2, 1]], "nearest_image_Å": 12.5, "means_over_directions_in_r²SCAN": {"optical_permittivity": 4.88, "static_permittivity": 23.6, "mean_longitudinal_optical_phonon_meV": 83}, "masses_of_one_band_and_valley_in_HSE06": {"electron": {"density_of_states": 1.8, "harmonic_mean": 1.8}, "hole": {"density_of_states": 2.5, "harmonic_mean": 1.7}}}, "notes_on_the_results": {"notes_with_values_in_HSE06_unless_they_name_another_method": ["Al_Hf–H_i(-1) is never the lowest charge (a negative U), by at least 1.04 eV: 0 and -2 are equal at 4.41 eV from the valence band's edge.", "In r²SCAN a carrier spread over the cell on relaxing, so there are no values.", "With no defect, this host traps electrons in HSE06, and this level is little deeper than that, if at all. "]}, "run_times": ["HSE06 relaxation and search for lower electronic states in our DFT code, 3 runs (145 atoms): 27 to 43 s each on one H100.", "HSE06 in our DFT code: both charges' relaxations, the points of both curves, and the searches for lower electronic states (145 atoms): 210 s on one H100.", "HSE06 relaxation of the perfect supercell, and band edges in the primitive cell, in our DFT code (144 atoms): 24 s on one H200.", "HSE06 electron–phonon couplings with the band edges in our DFT code (145 atoms): 107 s on one H100.", "DD-r²SCAN in our DFT code: both charges' relaxations, the points of both curves, and the searches for lower electronic states (145 atoms): 283 s on one H100.", "DD-r²SCAN relaxation of the perfect supercell, and band edges in the primitive cell, in our DFT code (144 atoms): 24 s on one H200.", "HISS in our DFT code: both charges' relaxations, the points of both curves, and the searches for lower electronic states (145 atoms): 298 s on one H100.", "HISS relaxation of the perfect supercell, and band edges in the primitive cell, in our DFT code (144 atoms): 34 s on one H200.", "r²SCAN in our DFT code: both charges' relaxations, the points of both curves, and the searches for lower electronic states (145 atoms): 1,044 s on 32 vCPUs (AMD EPYC 9755).", "r²SCAN relaxation of the perfect supercell, and band edges in the primitive cell, in our DFT code (144 atoms): 17 s on 32 vCPUs (AMD EPYC)."]}